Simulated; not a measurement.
{"formula": "La2ScPd3Al4", "space_group": "P-4m2", "property": "electric field gradients and quadrupole couplings", "method": {"name": "r²SCAN", "program": "our DFT code", "known_error": "In our tests on 74 crystals, 83 quadrupole couplings of various elements lay typically 10% from the measured ones, and within 25% four times in five, though small ones can be far off."}, "notes": ["The gradients are for atoms at rest. Vzz is the tensor's principal value of largest size. A coupling is the size of eQVzz/h, for the isotope's tabulated quadrupole moment Q (Stone, IAEA, INDC(NDS)-0833, 2021). A site's number counts its element's sites in the structure's order."], "caution": "Some of these results are doubtful; see the notes after them.", "values": {"sites": {"La": {"Vzz_1e21_V_per_m2": 9.59, "asymmetry": 0.91, "isotope": "139La", "quadrupole_coupling_size_MHz": 47.8, "highest_NQR_line_MHz": 9.32}, "Sc": {"Vzz_1e21_V_per_m2": -0.8, "asymmetry": 0.0, "isotope": "45Sc", "quadrupole_coupling_size_MHz": 4.27, "highest_NQR_line_MHz": 0.916}, "Pd1": {"Vzz_1e21_V_per_m2": -4.0, "asymmetry": 0.0, "isotope": "105Pd", "quadrupole_coupling_size_MHz": 63.9, "highest_NQR_line_MHz": 19.2}, "Pd2": {"Vzz_1e21_V_per_m2": -0.62, "asymmetry": 0.69, "isotope": "105Pd", "quadrupole_coupling_size_MHz": 9.86, "highest_NQR_line_MHz": 2.75}, "Al1": {"Vzz_1e21_V_per_m2": -0.32, "asymmetry": 0.0, "Vzz_axis": "along c", "isotope": "27Al", "quadrupole_coupling_size_MHz": 1.14, "highest_NQR_line_MHz": 0.342}, "Al2": {"Vzz_1e21_V_per_m2": -0.25, "asymmetry": 0.0, "Vzz_axis": "along c", "isotope": "27Al", "quadrupole_coupling_size_MHz": 0.893, "highest_NQR_line_MHz": 0.268}, "Al3": {"Vzz_1e21_V_per_m2": 1.53, "asymmetry": 0.26, "Vzz_axis": "at right angles to c", "isotope": "27Al", "quadrupole_coupling_size_MHz": 5.43, "highest_NQR_line_MHz": 1.61}}}, "structure": {"cell": {"a": 4.298, "c": 11.351}, "sites": [["La", "2g", 0, 0.5, 0.2644], ["Sc", "1a", 0, 0, 0], ["Pd", "1b", 0.5, 0.5, 0], ["Pd", "2g", 0, 0.5, 0.6205], ["Al", "1c", 0.5, 0.5, 0.5], ["Al", "1d", 0, 0, 0.5], ["Al", "2g", 0, 0.5, 0.8423]], "relaxed_in": "r²SCAN", "starting_structure": "a calculated one from the Alexandria database"}, "ground_state": {"method": "r²SCAN", "program": "our DFT code", "energy_above_hull_meV_per_atom": 111, "magnetic_order": "none"}, "notes_on_the_results": {"notes": ["By Löwdin's projections, Al1's p orbital along the axis of Vzz holds 0.77 electrons, and the two across it 0.72 each on average; Al2's p orbital along the axis of Vzz holds 0.75 electrons, and the two across it 0.72 each on average; Al3's p orbital along the axis of Vzz holds 0.76 electrons, and the two across it 0.85 each on average. These counts move charge from anions to cations, so they compare only between sites with like neighbours, and to about 0.03 electron. In our tests an imbalance of under 0.2 electron followed the gradient poorly.", "The gradient at Pd1 and Pd2 is what is left of large parts that cancel. In our repeats of gradients over 0.3 × 10²¹ V/m² that passed our other checks, our DFT code's and VASP's sizes differed by over a quarter at 3 of 36 sites of Pd and 12 of 55 of Pt.", "At La, Sc, Pd1 and Pd2, a coarser mesh of k-points may change the gradient by up to a quarter, or by 0.04 × 10²¹ V/m² where it is small.", "Where the asymmetry is near 1, Vzz's sign and axis say little."]}, "run_times": {"this_property": ["Our DFT code, r²SCAN single point with electric field gradients, 2 runs (10 atoms): 8 s (968 k-points) and 35 s (1,960 k-points) on 16 vCPUs.", "Our DFT code, r²SCAN single point (10 atoms, 384 k-points): 50 s on 4 vCPUs (Intel Xeon).", "Together these used 15 vCPU-minutes."]}}